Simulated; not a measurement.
{"material": "amorphous Zn₄₆Ga₃₄Hf₂₀ oxide", "family": "amorphous oxide semiconductors", "design": {"base": "Zn", "second": "Ga", "second_percent": 34, "third": "Hf", "third_percent": 20, "fourth": null, "fourth_percent": 0}, "nominal_atomic_percent": {"Ga": 14.35, "Hf": 8.44, "O": 57.81, "Zn": 19.41}, "method": "The learned potential PET-MAD-S 1.6 cooled 6 melts of about 98 atoms (starting temperature 3800 to 4200 K) at 84 to 92 K/ps, with its pressure corrected to DFT's, to 45% of their starting temperature, and then to 300 K in a few ps. r²SCAN+rVV10 then relaxed each glass's atoms and volume at 0 K. Springs kept the hot anions from pairing. So fast a quench leaves more disorder than a real glass has, and the composition may really crystallise or unmix. VASP then calculated the cells in r²SCAN+rVV10 at one k-point, without spin. A cell counts as relaxed if no force is over 0.15 eV/Å. A learned potential proposes how the ions follow a strain or a field, and directions in which it slides are pinned. That can leave one cell's modulus a fifth too high. The moduli are Voigt's averages, an upper bound. Neighbours are counted within 1.32 times the cation's usual distance to its three nearest anions, and their means are over the cations. The mean bond length averages each kind of bond's median. The formation energy is from the elements' crystals and molecules, whose runs had their own cutoff and k-meshes, with no correction. The electrons' responses are plain r²SCAN's. The spectrum is of independent electrons on a finer mesh, with the empty bands raised by HSE06's shift. Tauc's line is fitted where α is 30,000 to 200,000 per cm, and no gap is given where it ends well below the cells' lowest transitions. The index is at 633 nm, from ε∞ in a finite field, with that spectrum's dispersion.", "check_against_measurements": {"summary": "Against measurements on dense films and bulk glasses of oxides and oxynitrides, this method's mean error, and its root-mean-square error in a change, were: density 1% low and 5% (45 cases); Young's modulus 18% low and 21% (29 cases); index 1% high and 3% (34 cases); dielectric constant κ 3% low and 37% (76 cases); Tauc gap 13% low and 23% (31 cases, and 1 with no value). Over amorphous materials of all sorts, they were 1% high and 2% for 50 bond lengths, and 1% high and 13% for 53 coordination numbers. No formation energy or thermal conductivity was compared.", "properties": {"density": {"bar": "met", "least_change_taken_as_resolved": "12%"}, "Young's modulus": {"bar": "missed, with an error in a change of 21% (23% among films), against a bar of 11% and 64% for predicting no change", "least_change_taken_as_resolved": "26%"}, "refractive index": {"bar": "missed, with an error in a change of 4.1% among films, against a bar of 3.5% and 19% for predicting no change", "least_change_taken_as_resolved": "7%"}, "dielectric constant κ": {"bar": "missed, with an error in a change of 37% (45% among films), against a bar of 15% and 90% for predicting no change", "least_change_taken_as_resolved": "57%"}, "mean bond length": {"bar": "missed, with an error in a change of 2.7% among films, against a bar of 2% and 22% for predicting no change", "least_change_taken_as_resolved": "4%"}, "mean coordination number": {"bar": "missed, with an error in a change of 13% (15% among films), against a bar of 10% and 69% for predicting no change", "least_change_taken_as_resolved": "17%"}}}, "density_g_per_cm3": {"mean": 6.32, "standard_error": 0.047, "cells": 6}, "youngs_modulus_gpa": {"mean": 101.264, "standard_error": 5.712, "cells": 6}, "refractive_index": {"mean": 1.957, "standard_error": 0.009, "cells": 4}, "static_dielectric_constant": {"mean": 12.926, "standard_error": 0.185, "cells": 4}, "mean_coordination": {"mean": 4.649, "standard_error": 0.019, "cells": 6}, "mean_bond_length_angstrom": {"mean": 1.978, "standard_error": 0.003, "cells": 6}, "formation_energy_ev_per_atom": {"mean": -2.244, "standard_error": 0.014, "cells": 6}, "reuss_lower_bound_on_youngs_modulus_gpa": 91.448, "neighbours": {"Ga": {"O": {"number": 4.393, "median_distance_angstrom": 1.876}}, "Hf": {"O": {"number": 6.02, "median_distance_angstrom": 2.092}}, "O": {"Ga": {"number": 1.085, "median_distance_angstrom": 1.876}, "Hf": {"number": 0.885, "median_distance_angstrom": 2.092}, "Zn": {"number": 1.421, "median_distance_angstrom": 1.985}}, "Zn": {"O": {"number": 4.237, "median_distance_angstrom": 1.985}}}, "notes_on_the_results": {"remarks": ["HSE06's highest filled and lowest empty levels at Γ, which may be a defect's, lie 3.68, 3.51, 3.65, 3.62 eV apart in the cells. It puts the six levels on each side of the gap 1.27 eV further apart, on average, than r²SCAN does.", "No Tauc gap is given, since the fitted line ends below the cells' lowest transitions.", "The cells' own indices are 1.961, 1.947, 1.938, 1.982, and those cells' mean density is 6.310 g/cm³."]}, "run_times": ["melt and quench on the learned potential PET-MAD-S 1.6 (with VASP's single points, to correct its pressure), 6 runs (97 to 100 atoms): 1,987 to 3,114 s each on 16 vCPUs (AMD EPYC, Intel Xeon).", "r²SCAN+rVV10 relaxation in VASP, 6 runs (97 to 100 atoms): 851 to 3,587 s each on 16 vCPUs (AMD EPYC, Intel Xeon).", "r²SCAN response to a field in VASP, 4 runs (97 to 100 atoms): 908 to 1,948 s each on 16 vCPUs (AMD EPYC, Intel Xeon).", "r²SCAN+rVV10 force constants in VASP, 4 runs (97 to 100 atoms): 1,369 to 1,708 s each on 16 vCPUs (AMD EPYC, Intel Xeon).", "r²SCAN+rVV10 elastic constants in VASP, 6 runs (97 to 100 atoms): 2,129 to 3,684 s each on 16 vCPUs (AMD EPYC, Intel Xeon).", "HSE06 levels in VASP, 4 runs (97 to 100 atoms): 339 to 567 s each on 16 vCPUs (AMD EPYC).", "r²SCAN optical spectrum in VASP, 4 runs (97 to 100 atoms): 1,439 to 3,209 s each on 16 vCPUs (AMD EPYC, Intel Xeon)."]}